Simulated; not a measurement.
{"formula": "TiTa5C4", "space_group": "C2/m", "property": "surface energy and work function", "of": {"face": "(0 0 1)", "terminations": ["Ta, with Ta at 1.04 Å and C at 1.51 Å beneath it as cut", "Ta, with C at 0.47 Å and Ta at 1.01 Å beneath it as cut"]}, "method": {"name": "r²SCAN on a slab", "program": "dft", "known_error": "In our r²SCAN tests, work functions were 0.2 eV too low on average and up to 0.7 (37 faces of 16 crystals), and five elements' mean surface energies within 21% of measurement; compounds' are untested."}, "notes": ["The surface stress is rough: in our test on one face of a metal, it went from 0.8 to 1.9 N/m with the mesh and the thickness.", "The cut breaks 38.1 Ta–Ta (3.10 to 3.18 Å), 9.5 Ta–C (2.20 Å) and 4.8 Ti–Ta (3.09 Å) bonds per nm², for the two new faces together.", "The slab's two sides differ, so its energy and stress are their means, and any pair of numbers is in the order of the terminations.", "The slab is bare and stoichiometric. A learned potential (PET-OMat) chose its cut and starting positions, from which r²SCAN relaxed it, with its middle held. A reconstruction may have been missed, and no other thickness was tried.", "The values leave out spin–orbit coupling."], "values": {"mean_surface_energy_J_per_m2": 3.26, "work_function_eV": [3.94, 4.28], "mean_tensile_surface_stress_averaged_over_directions_N_per_m": 1.8, "outer_atoms_move_out_from_slab_middle_A": [{"Ta": -0.13}, {"Ta": -0.09}]}, "structure": {"cell": {"a": 13.586, "b": 3.095, "c": 6.184, "beta": 103.61}, "sites": [["Ti", "2a", 0, 0, 0], ["Ta", "2c", 0, 0, 0.5], ["Ta", "4i", 0.3342, 0, 0.6731], ["Ta", "4i", 0.3355, 0, 0.1589], ["C", "4i", 0.1653, 0, 0.0838], ["C", "4i", 0.4973, 0, 0.7506]], "relaxed_in": "r²SCAN", "starting_structure": "a calculated one from the Alexandria database", "slab": {"atoms": 30, "thickness_A": 18.0, "surface_cell": {"a": 3.09, "b": 6.97, "gamma": 77.2}}}, "ground_state": {"method": "r²SCAN", "program": "dft", "energy_above_hull_meV_per_atom": 77, "magnetic_order": "none"}, "notes_on_the_results": {"notes": ["Another cut of this face gives 3.12 J/m²."]}, "run_times": {"this_property": ["The learned potential PET-OMat, first guess at the structure, which DFT may not use (10 atoms): 12 s on 4 vCPUs (AMD EPYC).", "The learned potential PET-OMat, screening and relaxations of candidate slabs, 3 runs (at most 112 atoms): from 83 s (1 face) to 5.4 min (17 faces) on 16 vCPUs (AMD EPYC), summing to 8.3 min.", "r²SCAN relaxation in a fixed cell (20 atoms, 72 k-points, cell with vacuum, 5 steps): 24 s on 16 vCPUs (Intel Xeon).", "r²SCAN single point, 2 runs: 51 s (20 atoms, 162 k-points, cell with vacuum) and 75 s (10 atoms, 1,620 k-points) on 4 vCPUs (Intel Xeon).", "r²SCAN relaxation in a fixed cell, 3 runs (cell with vacuum): from 83 s (30 atoms, 72 k-points, 6 steps) to 1.9 min (60 atoms, 36 k-points, 6 steps) on 16 vCPUs (AMD EPYC), summing to 5.0 min.", "r²SCAN single point, 6 runs: from 30 s (10 atoms, 1,584 k-points) to 2.2 min (60 atoms, 72 k-points, cell with vacuum) on 16 vCPUs (AMD EPYC), summing to 7.0 min.", "Together these used 5.7 vCPU-hours.", "These runs were for 4 cuts of its faces together."]}}